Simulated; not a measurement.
{"material": "amorphous SiO₂/largely crystalline HfO₂ with an oxide layer of 50% Dy and 50% La", "family": "dipole layers between amorphous silica and largely crystalline hafnia", "design": {"dopant": "La", "codopant": "Dy", "share": 50}, "added_cations_1e14_per_cm2": {"Dy": 3.63, "La": 3.63}, "method": "Learned potentials made this structure. NEP89 quenched the two films, and PET-MAD relaxed them, and then, with every mass set to 25 u, melted the middle of the stack at 5000 K, held it at 3200 K for 4.5 ps, cooled it to 1400 K in 9 ps and then to 100 K, and relaxed it. r²SCAN in our DFT code at 500 eV (PAW, Γ point, dipole correction) then relaxed it for up to 12 steps, towards 0.12 eV/Å. Atoms tagged 0 stayed where the potentials put them, and those tagged 2 moved as one body. The undoped stacks' and crystalline oxides' values were calculated beforehand in our DFT code, with the same PAW files. A threshold shift is the vacuum step of a blank, which is the same stack with a layer of HfO₂, less this stack's. The learned potential is poor for open 4f shells, so it melted Y in place of Dy, and only the DFT relaxation tells the two apart. There Dy is trivalent, with its 4f electrons held in the core, so their levels are left out of the gap.", "check_against_measurements": "This method missed its check: for six elements, differences between mean shifts were 0.32 V off, where 0.25 was allowed and predicting no change gives 0.44. That supports a large change's direction, and not its size. The other quantities are unchecked. Measured with Dy alone, in other stacks: about −0.25 V from a 1 nm cap, of which an unknown share reached the interface (Van Elshocht et al., Journal of Vacuum Science and Technology B 27, 209, 2009).", "limits": "There is no silicon channel, gate metal or fixed charge, and the layer was put at the interface by hand. The potentials have no explicit long-range electrostatics. PET-MAD's energies favour large dipoles more than r²SCAN's do, so it probably exaggerates differences between layers. The slab's free faces can set its gap. The melt's height is fixed by an assumed volume for each oxide, which the added thickness mostly repeats.", "note": "This is one small glass. Its step scatters from glass to glass by 0.6 to 1.2 V, depending on the layer, so only the mean of many is a prediction. A state's shares are as our DFT code divides it among the atoms, and another division would give other shares.", "caution": "Some of these results are doubtful; see the notes after them.", "zero_of_the_shifts": "The blank only adds HfO₂ to HfO₂, which should shift nothing, yet its vacuum step lies 0.26 ± 0.05 V from that of the stack with no layer, for an unknown cause. So the zero of these shifts is unsure by about that much, and those from the blank were mostly more negative than the measured ones.", "threshold_shift_of_all_cells_V": {"mean": -0.479, "standard_error": 0.073, "cells": 128, "mean_from_the_stack_with_no_layer": -0.215}, "r2SCAN": {"vacuum_step_hafnia_less_silica_eV": -0.368, "slab_gap_eV": 3.868, "highest_filled_state_shares": {"O": 0.95, "Si": 0.0, "Hf": 0.04, "La": 0.01, "Dy": 0.0}, "lowest_empty_state_shares": {"O": 0.59, "Si": 0.38, "Hf": 0.0, "La": 0.02, "Dy": 0.01}, "threshold_shift_V": -1.276, "largest_force_left_eV_per_angstrom": 0.091, "dopants": {"Dy": {"effective_coordination_number": 5.12, "oxygen_bond_angstrom": 2.242, "share_of_its_oxygens_on_Si": 0.5, "share_of_its_oxygens_on_Hf": 0.56}, "La": {"effective_coordination_number": 5.31, "oxygen_bond_angstrom": 2.415, "share_of_its_oxygens_on_Si": 0.45, "share_of_its_oxygens_on_Hf": 0.55}}, "Si_O_Si_bridges": 40, "oxygens_on_one_Si": 15, "O_O_bonds": 0}, "structure_from_the_learned_potentials": {"cell_angstrom": [10.5, 10.5, 29.0], "elements": "O Si Si O O Si Si O O Si O O Si O O O O O Si O O O O O O O O O Si O O Si O O O Si Si O O O Si O O O Si O O Si O O Si Si Si O Si O O O O Si O O Si Si Si O Si Si O O O O O O Hf O Hf Hf O O O O Hf Hf O Hf O O O O O O Hf Hf O O Hf Hf O O Hf O O Hf Hf O O O O Hf Hf O O Hf O O Hf O O O O O Hf O O Hf O Hf O Hf O O O O Hf O O O Hf O O O O Hf O La O O Dy La O La O O O Dy O O Dy O Dy O La O", "tags": "01110100000101101000111101010101000000001111011110100011100101011101100111221122212122111222121122112212222111121121112212121211122222121122112111111111111111111111", "positions_angstrom": [[0.079, 10.281, 7.475], [5.748, 4.38, 15.225], [8.035, 5.561, 10.643], [0.904, 3.486, 9.62], [1.404, 2.57, 7.271], [6.474, 3.54, 8.843], [5.028, 10.358, 6.839], [2.867, 2.865, 5.161], [10.083, 4.404, 7.495], [9.795, 4.608, 5.883], [2.537, 8.238, 8.243], [5.628, 2.768, 9.862], [1.362, 2.436, 5.65], [4.619, 2.079, 18.39], [3.879, 10.092, 10.827], [9.0, 10.304, 5.316], [7.958, 7.228, 10.638], [5.268, 10.115, 8.418], [1.043, 3.939, 8.071], [8.203, 4.44, 5.532], [8.554, 9.187, 8.95], [5.22, 5.955, 11.73], [1.342, 4.857, 11.708], [0.66, 9.086, 9.798], [4.459, 1.349, 6.536], [3.048, 5.135, 13.884], [0.972, 0.906, 5.259], [4.872, 7.88, 9.79], [0.024, 10.211, 5.838], [9.866, 3.149, 12.07], [4.045, 9.175, 6.306], [2.9, 0.083, 12.117], [6.815, 3.069, 7.315], [0.403, 8.743, 5.316], [2.076, 5.134, 7.676], [9.358, 0.05, 8.527], [3.682, 5.298, 7.898], [0.218, 3.483, 5.123], [10.279, 6.094, 5.434], [7.656, 1.917, 5.196], [4.327, 6.594, 10.589], [1.253, 0.126, 11.748], [7.857, 5.29, 12.219], [3.316, 1.591, 12.452], [0.621, 7.326, 6.056], [3.989, 5.41, 9.485], [2.994, 9.539, 13.341], [5.085, 9.493, 9.93], [6.57, 9.566, 10.67], [2.228, 7.192, 5.846], [0.532, 2.212, 16.336], [4.264, 2.882, 6.007], [7.805, 0.562, 6.061], [8.265, 0.832, 7.606], [0.042, 10.116, 10.867], [5.83, 3.668, 13.746], [7.15, 4.908, 9.384], [6.435, 10.212, 6.057], [4.238, 3.925, 7.264], [1.43, 6.484, 11.489], [4.31, 6.599, 7.145], [9.531, 5.077, 10.294], [3.308, 7.849, 6.855], [0.104, 4.024, 10.964], [1.106, 7.856, 8.892], [9.859, 0.763, 9.888], [7.058, 3.302, 5.744], [8.002, 8.845, 10.425], [2.986, 7.016, 11.473], [5.545, 3.432, 5.128], [0.199, 7.421, 7.641], [6.916, 0.372, 16.147], [9.823, 7.158, 20.264], [4.528, 7.288, 20.243], [4.332, 3.761, 22.351], [0.45, 3.764, 23.826], [5.871, 8.899, 19.719], [3.058, 7.3, 17.977], [5.747, 5.516, 21.869], [3.217, 5.511, 22.063], [2.892, 0.26, 23.874], [4.592, 3.619, 16.171], [6.995, 2.01, 23.452], [0.65, 5.46, 19.62], [8.469, 5.512, 22.064], [6.996, 9.01, 23.452], [7.042, 0.088, 19.677], [1.88, 0.199, 20.057], [4.503, 8.921, 18.228], [8.141, 7.26, 23.876], [5.7, 3.764, 23.824], [5.744, 2.014, 21.866], [3.028, 3.809, 17.924], [1.746, 9.009, 23.453], [4.298, 5.581, 18.241], [9.903, 3.731, 20.141], [1.746, 5.51, 23.454], [4.333, 7.262, 22.353], [2.013, 9.278, 17.919], [7.069, 7.31, 20.106], [1.746, 2.01, 23.452], [0.45, 0.264, 23.825], [1.745, 3.346, 16.333], [9.583, 3.761, 22.352], [9.582, 7.263, 22.352], [0.45, 7.266, 23.828], [0.495, 2.015, 21.868], [9.784, 8.742, 18.27], [9.88, 0.369, 20.094], [8.503, 7.112, 18.7], [5.689, 5.639, 19.724], [3.218, 9.01, 22.064], [1.867, 5.501, 17.73], [5.629, 1.88, 16.649], [8.142, 0.26, 23.874], [1.976, 3.878, 19.723], [6.552, 8.918, 15.886], [5.099, 3.76, 20.243], [2.891, 7.258, 23.876], [3.218, 2.013, 22.063], [7.176, 8.461, 17.774], [8.468, 9.012, 22.064], [3.309, 0.252, 18.565], [2.892, 3.76, 23.877], [1.788, 7.268, 19.589], [9.582, 0.262, 22.35], [4.597, 0.261, 20.213], [5.965, 1.863, 19.842], [10.195, 2.162, 17.851], [4.331, 0.262, 22.351], [5.7, 0.265, 23.824], [0.497, 5.516, 21.869], [8.468, 2.012, 22.062], [5.699, 7.264, 23.827], [0.708, 9.036, 19.686], [0.496, 9.014, 21.868], [2.171, 1.904, 18.283], [2.534, 7.445, 15.976], [6.997, 5.51, 23.453], [5.747, 9.014, 21.869], [7.754, 8.337, 14.503], [7.142, 2.279, 18.204], [8.142, 3.76, 23.876], [0.742, 2.039, 19.754], [9.833, 3.023, 15.538], [8.643, 0.208, 18.01], [0.537, 7.235, 12.565], [7.101, 3.61, 15.852], [8.579, 3.874, 17.542], [4.22, 7.096, 13.819], [4.026, 0.644, 16.495], [1.24, 5.445, 15.277], [1.1, 6.618, 9.9], [9.495, 5.566, 14.45], [9.816, 5.658, 18.05], [8.886, 7.149, 13.162], [9.177, 9.355, 11.51], [0.912, 0.745, 15.838], [2.619, 9.771, 15.517], [4.766, 8.797, 15.254], [8.556, 3.755, 13.784], [5.748, 5.968, 15.213], [4.092, 3.668, 12.234], [7.25, 5.383, 18.463]]}, "structure_after_r2SCAN": {"cell_angstrom": [10.5, 10.5, 29.0], "elements": "O Si Si O O Si Si O O Si O O Si O O O O O Si O O O O O O O O O Si O O Si O O O Si Si O O O Si O O O Si O O Si O O Si Si Si O Si O O O O Si O O Si Si Si O Si Si O O O O O O Hf O Hf Hf O O O O Hf Hf O Hf O O O O O O Hf Hf O O Hf Hf O O Hf O O Hf Hf O O O O Hf Hf O O Hf O O Hf O O O O O Hf O O Hf O Hf O Hf O O O O Hf O O O Hf O O O O Hf O La O O Dy La O La O O O Dy O O Dy O Dy O La O", "tags": "01110100000101101000111101010101000000001111011110100011100101011101100111221122212122111222121122112212222111121121112212121211122222121122112111111111111111111111", "positions_angstrom": [[0.079, 10.281, 7.475], [6.312, 4.22, 14.909], [8.211, 5.531, 10.675], [1.065, 3.46, 9.592], [1.404, 2.57, 7.271], [6.581, 3.509, 8.868], [5.028, 10.358, 6.839], [2.867, 2.865, 5.161], [10.083, 4.404, 7.495], [9.795, 4.608, 5.883], [2.537, 8.238, 8.243], [5.71, 2.732, 9.864], [1.362, 2.436, 5.65], [5.526, 1.98, 18.13], [3.92, 10.017, 10.738], [9.0, 10.304, 5.316], [8.094, 7.181, 10.616], [5.268, 10.115, 8.418], [1.043, 3.939, 8.071], [8.203, 4.44, 5.532], [8.558, 9.192, 8.957], [5.573, 5.887, 11.51], [1.499, 4.831, 11.706], [0.644, 9.06, 9.776], [4.459, 1.349, 6.536], [3.527, 5.011, 13.707], [0.972, 0.906, 5.259], [4.97, 7.82, 9.668], [0.024, 10.211, 5.838], [10.128, 2.968, 11.898], [4.045, 9.175, 6.306], [3.002, -0.012, 12.064], [6.815, 3.069, 7.315], [0.403, 8.743, 5.316], [2.076, 5.134, 7.676], [9.358, 0.05, 8.527], [3.682, 5.298, 7.898], [0.218, 3.483, 5.123], [10.279, 6.094, 5.434], [7.656, 1.917, 5.196], [4.534, 6.515, 10.497], [1.349, 0.064, 11.721], [8.179, 5.237, 12.258], [3.46, 1.479, 12.431], [0.621, 7.326, 6.056], [4.077, 5.335, 9.454], [3.192, 9.381, 13.206], [5.149, 9.428, 9.893], [6.61, 9.471, 10.689], [2.228, 7.192, 5.846], [1.249, 2.099, 16.041], [4.264, 2.882, 6.007], [7.805, 0.562, 6.061], [8.265, 0.832, 7.606], [0.098, 10.111, 10.86], [6.34, 3.435, 13.479], [7.337, 4.812, 9.427], [6.435, 10.212, 6.057], [4.238, 3.925, 7.264], [1.671, 6.45, 11.492], [4.31, 6.599, 7.145], [9.708, 5.06, 10.276], [3.308, 7.849, 6.855], [0.297, 4.008, 10.918], [1.124, 7.834, 8.896], [9.901, 0.756, 9.878], [7.058, 3.302, 5.744], [8.075, 8.8, 10.448], [3.246, 6.898, 11.451], [5.545, 3.432, 5.128], [0.199, 7.421, 7.641], [7.723, 0.289, 15.915], [10.836, 7.023, 19.912], [5.544, 7.198, 19.847], [5.408, 3.627, 22.014], [1.526, 3.63, 23.489], [6.946, 8.772, 19.368], [4.028, 7.104, 17.709], [6.823, 5.382, 21.532], [4.293, 5.377, 21.726], [3.967, 0.126, 23.537], [5.227, 3.44, 15.881], [8.071, 1.876, 23.115], [1.612, 5.311, 19.301], [9.545, 5.377, 21.727], [8.072, 8.876, 23.115], [8.079, -0.003, 19.345], [2.899, 0.094, 19.769], [5.631, 8.74, 17.71], [9.217, 7.126, 23.539], [6.776, 3.63, 23.487], [6.82, 1.88, 21.529], [3.869, 3.64, 17.542], [2.822, 8.875, 23.116], [5.221, 5.388, 17.947], [10.903, 3.622, 19.859], [2.822, 5.376, 23.117], [5.409, 7.127, 22.016], [3.058, 9.124, 17.684], [8.103, 7.164, 19.814], [2.822, 1.876, 23.115], [1.526, 0.13, 23.488], [2.417, 3.254, 16.011], [10.659, 3.627, 22.015], [10.658, 7.129, 22.015], [1.525, 7.132, 23.491], [1.571, 1.881, 21.531], [10.828, 8.596, 17.907], [10.905, 0.206, 19.73], [9.496, 7.013, 18.365], [6.676, 5.515, 19.375], [4.294, 8.876, 21.727], [2.794, 5.376, 17.426], [6.497, 1.806, 16.379], [9.217, 0.126, 23.537], [2.936, 3.719, 19.389], [7.013, 8.931, 15.887], [6.186, 3.636, 19.926], [3.967, 7.124, 23.539], [4.294, 1.879, 21.726], [8.184, 8.443, 17.59], [9.544, 8.878, 21.727], [4.283, 0.161, 18.286], [3.968, 3.626, 23.54], [2.788, 7.112, 19.296], [10.658, 0.128, 22.014], [5.637, 0.083, 19.853], [6.967, 1.732, 19.512], [11.035, 2.129, 17.589], [5.407, 0.128, 22.014], [6.775, 0.131, 23.488], [1.573, 5.382, 21.532], [9.544, 1.878, 21.725], [6.775, 7.13, 23.49], [1.715, 8.915, 19.363], [1.572, 8.88, 21.531], [3.066, 1.732, 17.906], [3.35, 7.325, 15.738], [8.072, 5.376, 23.116], [6.822, 8.88, 21.532], [8.332, 8.18, 14.7], [8.066, 2.199, 17.853], [9.218, 3.626, 23.539], [1.686, 1.909, 19.422], [10.472, 2.791, 15.249], [9.623, 0.053, 17.6], [0.841, 7.212, 12.607], [7.696, 3.49, 15.563], [9.408, 3.806, 17.123], [4.751, 7.011, 13.636], [4.92, 0.511, 16.228], [1.806, 5.42, 15.164], [1.254, 6.624, 9.927], [9.936, 5.37, 14.48], [10.767, 5.504, 17.692], [9.249, 6.991, 13.276], [9.24, 9.354, 11.514], [1.588, 0.588, 15.661], [3.346, 9.673, 15.355], [5.432, 8.832, 14.772], [9.031, 3.588, 13.644], [6.32, 5.797, 14.889], [4.417, 3.486, 12.145], [8.168, 5.351, 18.041]]}, "notes_on_the_results": {"known_limit": "Where our DFT code holds a lanthanide's 4f shell in the core, it uses pslibrary's PAW files with an added f projector. That projector was set by agreement with VASP, so a repeat in VASP isn't wholly independent. "}, "run_times": ["melt and quench of 2 cells with the learned potential PET-MAD, 64 runs (164 atoms): 2,774 to 5,912 s each on 4 vCPUs (AMD EPYC, Intel Xeon).", "r²SCAN relaxation in our DFT code, 128 runs (164 atoms): 111 to 2,070 s each on 16 vCPUs (AMD EPYC, Intel Xeon).", "HSE06 single point in our DFT code, 4 runs (164 atoms): 469 to 1,177 s each on 16 vCPUs (AMD EPYC, Intel Xeon)."]}